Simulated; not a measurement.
{"formula": "CaAlB3O7", "space_group": "Cmme", "property": "orbital make-up of the electronic states", "method": {"name": "r²SCAN, with Löwdin's projections of the states", "program": "our DFT code", "known_error": "In our tests on 61 crystals, our DFT code and VASP agreed within 0.05 eV on a centre and 1 point on a share nine times in ten, but another choice of orbitals often changes a share by 10 to 60% of itself, and typically moves a centre by 0.1 eV, or by 0.3 for an early metal's d and 0.7 for a metal's p."}, "notes": ["Our DFT code projects the states on free atoms' orbitals, made orthogonal by Löwdin's method, and our own script averages over energy, so counts and shares are approximate.", "A shell's centre is the mean energy of the middle 80% of its filled states, over all its element's atoms, and its marks are the means around their 10% and 90% points. Its count includes its share of the bonds, so a formally empty shell has one too.", "What a shell has below the lowest energy that is counted, as in the 2s bands of N, O and F, is left out, so its count can be short.", "Energies are from the valence-band top, and states are counted down to −12 eV. A shell may have gaps between its marks, so its centre is a mean and needn't be a level. Weight in a distant band can pull a mark far out, and the centre too.", "The shares of the highest filled and the lowest empty state are means over any states that are degenerate with them. Those within 0.3 eV can differ, since a flatter band nearby can outweigh that state.", "The rest of the states lies in shells that aren't named, such as most elements' outer s, or in no orbital, as between the atoms. Most metals' empty p shells aren't projected on, so their neighbours' counts and shares take in part of that weight.", "The empty d shell of Ca is projected on for the shares, and not for the counts.", "The d shell of Ca is wide enough to take in part of the neighbours' states, so its weight in the filled states can be too high.", "The remaining notes are on the crystal's structure and ground state.", "The gap in r²SCAN is typically 20 to 30% too narrow, by our tests."], "values": {"filled_shells": {"Al 3p": {"electrons_per_atom": 0.7, "centre_eV": -4.12, "lower_mark_eV": -6.5, "upper_mark_eV": -1.7}, "B 2p": {"electrons_per_atom": 1.1, "centre_eV": -5.34, "lower_mark_eV": -8.0, "upper_mark_eV": -2.9}, "O 2p": {"electrons_per_atom": 5.0, "centre_eV": -3.03, "lower_mark_eV": -7.0, "upper_mark_eV": -0.5}}, "shares_within_0.3_eV_of_the_valence_band_top_percent": {"O 2p": 97, "Ca 3d": 1, "the rest": 1}, "shares_within_0.3_eV_of_the_conduction_band_bottom_percent": {"Ca 3d": 66, "O 2p": 4, "B 2p": 1, "Al 3p": 1, "the rest": 28}, "shares_of_the_highest_filled_state_percent": {"O 2p": 99, "the rest": 1}, "shares_of_the_lowest_empty_state_percent": {"Ca 3d": 59, "O 2p": 2, "B 2p": 1, "the rest": 38}}, "structure": {"cell": {"a": 7.959, "b": 11.717, "c": 4.368}, "sites": [["Ca", "4e", 0.25, 0.25, 0], ["Al", "4c", 0, 0, 0], ["B", "4b", 0.25, 0, 0.5], ["B", "8m", 0, 0.1367, 0.4578], ["O", "4g", 0, 0.25, 0.329], ["O", "8m", 0, 0.1313, 0.7761], ["O", "16o", 0.1466, 0.073, 0.3]], "relaxed_in": "r²SCAN", "starting_structure": "a measured one from the Crystallography Open Database"}, "ground_state": {"method": "r²SCAN", "program": "our DFT code", "energy_above_hull_meV_per_atom": 0, "magnetic_order": "none"}, "run_times": {"this_property": ["Our DFT code, r²SCAN single point with density of states, 2 runs (24 atoms, 96 k-points, 1,053-point k-mesh for the density of states): 12 s each on 16 vCPUs (AMD EPYC).", "Of these, the runs added for the analysis of the shells used 3.2 vCPU-minutes.", "Of these, the runs added for the analysis of the band edges used 3.2 vCPU-minutes."]}}